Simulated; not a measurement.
{"formula": "Mg3Al2Si3O12", "space_group": "Ia-3d", "property": "relaxed structure and ground state", "method": {"name": "BEEF-vdW", "program": "VASP 6.6.1", "in_general": "The crystal is relaxed with density functional theory in VASP, a plane-wave PAW code, using BEEF-vdW, a nonlocal van der Waals functional that was trained on molecules, solids and surfaces, with spin. DFT starts from a learned potential's guess (PET-MAD or PET-OMat) where that lies near the starting structure, and from the starting structure too where the guess goes far. A few collinear magnetic orders are tried wherever a moment survives, and the relaxation keeps the starting symmetry unless such an order lowers it. All this is at 0 K, for perfectly ordered crystals, without zero-point energy, spin–orbit coupling or a Hubbard U. VASP gives the energies, forces and stresses, and our own optimiser moves the atoms and the cell, with the stress corrected for the finite cutoff."}, "structure": {"cell": {"a": 11.577}, "sites": [["Mg", "24c", 0.125, 0, 0.25], ["Al", "16a", 0, 0, 0], ["Si", "24d", 0.375, 0, 0.25], ["O", "96h", 0.033, 0.55, 0.3465]], "relaxed_in": "BEEF-vdW", "starting_structure": "a measured one from the Crystallography Open Database", "before_relaxation": {"space_group": "Ia-3d", "cell": {"a": 11.454}, "sites": [["Mg", "24c", 0.125, 0, 0.25], ["Al", "16a", 0, 0, 0], ["Si", "24d", 0.375, 0, 0.25], ["O", "96h", 0.0329, 0.5503, 0.3467]]}}, "values": {"volume_Å3_per_atom": 9.7, "density_g_per_cm3": 3.45, "formation_energy_eV_per_atom": -2.863, "band_gap_eV": 5.17, "least_direct_gap_eV": 5.2, "magnetic_order": "none"}, "measured": ["Measured at 300 K: a = 11.454 Å (Pavese et al., American Mineralogist 80, 457, 1995; COD 9001685). The relaxed volume is 3.3% larger. In the measured cell, the relaxed fractional coordinates put every atom within 0.01 Å of its measured place."], "notes_on_the_results": {"notes": ["Relaxed Mg₃Al₂Si₃O₁₂: space group Ia-3d, 80 atoms in the primitive cell, 9.70 Å³ per atom, 3.45 g/cm³", "Neighbours: Mg has 8 O (4 at 2.22 and 4 at 2.37 Å). Al has 6 O at 1.91 Å [AlO₆ octahedron]. Si has 4 O at 1.65 Å [SiO₄ tetrahedron, angles 99 to 115°]. O has 1 Si at 1.65 Å, 1 Al at 1.91 Å (Si–O–Al 131°) and 2 Mg at 2.22 and 2.37 Å. The shortest Mg–Si distance is 2.89 Å, Mg–Al 3.24 Å, Al–Si 3.24 Å, Mg–Mg 3.54 Å and Si–Si 3.54 Å.", "Formation energy: −2.863 eV per atom, from hcp Mg (space group P6_3/mmc), fcc Al (space group Fm-3m), Si (space group Fd-3m) and O₂ molecules.", "Magnetism: no moments survive from a start with parallel spins.", "Band gap (BEEF-vdW): 5.17 eV, indirect, from H to Γ. The least direct gap is 5.20 eV, at Γ."]}, "run_times": {"this_calculation": ["The learned potential PET-MAD, first guess at the structure, which DFT may not use (80 atoms): 13 s on 4 vCPUs (Intel Xeon).", "VASP, BEEF-vdW single point, 2 runs (80 atoms): 5.1 min (3×3×3 k-mesh) and 7.1 min (2×2×2 k-mesh, spin-polarised, light settings) on 32 vCPUs (AMD EPYC).", "The learned potential PET-OMat, finite-difference Hessian to precondition DFT's relaxation (80 atoms): 14 s on 4 vCPUs (AMD EPYC).", "VASP, BEEF-vdW relaxation (80 atoms, 2×2×2 k-mesh, 3 steps): 10 min on 32 vCPUs (Intel Xeon).", "VASP, BEEF-vdW single point with band energies (80 atoms, 3×3×3 k-mesh, bands at 13 k-points): 13 min on 32 vCPUs (AMD EPYC).", "Together these used 19 vCPU-hours."]}}